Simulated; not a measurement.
{"what": "The least recoil energy that knocks Cl off a surface, as in sputtering and in the ion step of plasma atomic layer etching", "surface": "bare GaAs(110), then modified (added Cl: 2 in the cell, or 1.5 per nm²)", "kick": "It's given to the Cl atom, along the outward normal.", "series": "Other records change the material, its ending, the modifier, its coverage, the kicked atoms or the angle.", "method": "Born–Oppenheimer molecular dynamics in plane-wave PAW DFT, with r²SCAN in VASP, a cutoff of 400 eV and no dipole correction. It has a shifted 2×2 mesh, Gaussian smearing of 0.08 eV, whose free energy it follows, and the PAW files As, Cl and Ga_d.", "search": "The kicked atoms are given one common velocity, and the rest start still, at 0 K. Velocity Verlet moves them on VASP's forces, with no thermostat and a time step that keeps each move under about 0.1 Å. As bonds stretch, the electrons are solved again from spin-polarised starts, and a lower state is taken. A trial near the threshold then goes back to about where that state became the lower. The energy that it still gains is added to the outward motion of the kicked atoms and their ligands. A trial ends once the leading atom has turned back, or has come clear, with whatever it carries, by 2.5 Å more than the covalent radii's sum and at least 4 Å, or by 0.8 Å less once it's over the whole slab and pulled by under 0.2 eV/Å. One that does neither in 1.6 ps or 700 steps, or that nears the slab's next image, counts as not leaving. One that is clear counts as leaving if it has energy to spare. That is its kinetic energy along the normal, less the binding that remains and the numerical drift of the total energy, of which a hot molecule, or one with atoms that weren't kicked, is charged only its rise's share. The binding comes from the slab and the fragment calculated apart, each neutral and as it stands. Kicks are tried until one that takes it off and one that doesn't lie within 6%. That assumes that a stronger kick never does less, which can fail where the atom runs into others or can take them with it. Where that seemed likely, a weaker kick was tried too.", "limits": "This is one site and one direction, and counts only the first flight. What leaves is taken to be neutral, and the electrons stay in their lowest state that was found. Their total spin is free to change, which a real flight may be too quick for, and would then cost more. There are no vibrations, which would spread the threshold, and no spin–orbit coupling, which would lower it for a heavy open-shell atom. It isn't the ion energy at which sputtering begins, since an ion passes on only part of its energy, and that has to be turned outwards.", "check_against_measurements": "Three thresholds in r²SCAN were checked against electron-beam damage. A threshold's largest part is the energy to free an atom, which was checked by 24 elements' cohesive energies, without zero-point or spin–orbit terms. In r²SCAN those are a mean of 0.36 eV (6%) off, and the differences between elements 0.51 eV (25%), of which 94% have the right sign. The three thresholds meet the marks that were set beforehand, and those differences miss theirs, of 20%. Neither check has a surface of this sort, so it's unchecked.", "slab": "Ga₃₀As₃₀Cl₂, over 135 Å². The slab was cut from the bulk crystal, with 5 atomic layers and a bare, relaxed back. The lowest 2 are held. The modified layer is the lowest, in r²SCAN+rVV10 in our DFT code, of those that learned potentials proposed after 4,969 trial structures. A plasma leaves a layer that is less ordered, and often thicker. Its lattice is r²SCAN+rVV10's, from our DFT code. Its free atoms were relaxed in r²SCAN in VASP, to a largest force of 0.04 eV/Å.", "threshold_in_r²SCAN": {"eV": 4.44, "between_eV": [4.301, 4.538], "found": "where the spare energy vanishes, by interpolation", "the_Cl_leaves_just_above_it_as": "Cl", "ratio_to_the_frozen_removal_energy": 1.09}, "the_kicked_atoms": {"about": "In r²SCAN, before the kick. Bonds are judged by distance, up to 1.25 times the covalent radii's sum, but none is counted between a compound's cations, and only one for an H on a non-metal. Bader's charges scatter by about 0.1 e between like atoms.", "kicked_mass_Da": 35.5, "depth_of_the_Cl_under_the_highest_atom_Å": 0.0, "bonds_to_the_rest_Å": {"Cl–Ga": [2.18]}, "Bader_charges_e": {"the_kicked_Cl": -0.61, "mean_of_the_atoms_that_hold_it": {"Ga": 0.93}}, "the_slab's_gap_on_these_k_points_eV": 1.73}, "frozen_removal_energy": {"about": "The energy to take the kicked atoms far away with every atom frozen, theirs and the slab's, as single points on the r²SCAN structure. The slab and the free atoms are each neutral, and each the lowest that a few starting spins led to. The other methods start from r²SCAN's electronic states, and only rVV10 has long-range dispersion. Nothing relaxes, so it's more than a desorption energy.", "eV": {"r²SCAN": 4.08, "r²SCAN+rVV10": 4.18, "PBEsol": 4.26, "RPBE": 3.74, "HSE06": 4.07}, "the_methods": "agree that it costs energy", "spread_eV": 0.52, "spread_%_of_r²SCAN's": 12.7, "moments_in_r²SCAN_μB": {"free Cl": 1, "the slab that is left": 1.0}}, "trials_in_r²SCAN": [{"kick_eV": 4.301, "outcome": "Cl comes clear, but would fall back", "after_fs": 134, "steps_calculated": 44, "highest_rise_Å": 3.4, "kinetic_energy_along_the_normal_eV": 0.33, "binding_that_remains_eV": 0.48, "spare_eV": -0.16, "gained_by_changes_of_spin_state_eV": 0.03, "drift_of_the_total_energy_%_of_the_kick": 0.3}, {"kick_eV": 4.538, "outcome": "Cl leaves", "after_fs": 117, "steps_calculated": 42, "highest_rise_Å": 3.41, "kinetic_energy_along_the_normal_eV": 0.62, "binding_that_remains_eV": 0.49, "spare_eV": 0.12, "gained_by_changes_of_spin_state_eV": 0.03, "drift_of_the_total_energy_%_of_the_kick": 0.3}, {"kick_eV": 6.009, "outcome": "Cl leaves", "after_fs": 73, "steps_calculated": 38, "highest_rise_Å": 3.18, "kinetic_energy_along_the_normal_eV": 2.3, "binding_that_remains_eV": 0.58, "spare_eV": 1.73, "gained_by_changes_of_spin_state_eV": 0.02, "drift_of_the_total_energy_%_of_the_kick": 0.0}], "the_slowest_flight_that_left": {"about": "In r²SCAN, after the kick of 4.538 eV. The rise, the kinetic energy and the pull are along the normal, for the centre of mass of the kicked atoms with any ligands that hung on them, less any that have broken away. Their moment is that within the PAW spheres, which hold only part of it.", "columns": ["fs", "rise_Å", "kinetic_energy_eV", "the_cell's_potential_energy_eV", "pull_back_eV_per_Å", "moment_μB"], "rows": [[10.45, 0.51, 3.9, 0.63, 1.94, 0.0], [22.91, 1.04, 2.84, 1.59, 1.91, 0.0], [37.57, 1.56, 1.96, 2.37, 1.46, 0.0], [55.09, 2.08, 1.3, 2.97, 1.08, 0.0], [72.19, 2.5, 0.98, 3.31, 0.62, 0.34], [99.52, 3.08, 0.71, 3.6, 0.34, 0.41]], "hardest_pull_eV_per_Å": 2.02, "at_a_rise_of_Å": 0.77, "as_Cl_comes_clear": {"angle_from_the_normal_deg": 25, "kinetic_energy_of_its_sideways_motion_eV": 0.13, "kinetic_energy_of_the_slab_eV": 0.1, "largest_move_of_an_atom_of_the_slab_Å": 0.42}}, "least_energy_of_a_particle_that_could_give_the_kick": {"about": "By the kinematics of one elastic head-on collision, from the r²SCAN threshold. They hold only for one direct hit from behind the atom, as by an electron that has crossed a thin foil, and aren't thresholds for a plasma's ions.", "an_ion_eV": {"He": 12.2, "Ne": 4.8, "Ar": 4.45, "Kr": 5.31, "Xe": 6.63}, "an_electron_keV": 67.2}, "tests_of_the_method": {"The frozen removal energy in r²SCAN on a Γ-centred 3×3 mesh": {"eV": 4.07, "difference_eV": -0.01, "difference_%": -0.1}}, "structure": {"about": "In Å, with atoms counted from 0.", "cell": [[11.98, 0.0, 0.0], [0.0, 11.295, 0.0], [0.0, 0.0, 24.0]], "symbols": ["Ga", "Ga", "Ga", "Ga", "Ga", "Ga", "As", "As", "As", "As", "As", "As", "Ga", "Ga", "Ga", "Ga", "Ga", "Ga", "As", "As", "As", "As", "As", "As", "Ga", "Ga", "Ga", "Ga", "Ga", "Ga", "As", "As", "As", "As", "As", "As", "Ga", "Ga", "Ga", "Ga", "Ga", "Ga", "As", "As", "As", "As", "As", "As", "Ga", "Ga", "Ga", "Ga", "Ga", "Ga", "As", "As", "As", "As", "As", "As", "Cl", "Cl"], "positions": [[7.987, 0.396, 2.671], [7.987, 6.044, 2.671], [0.0, 0.397, 2.671], [0.0, 6.044, 2.671], [3.993, 0.396, 2.671], [3.993, 6.044, 2.671], [9.984, 1.584, 2.0], [9.984, 7.231, 2.0], [1.997, 1.584, 2.0], [1.997, 7.231, 2.0], [5.99, 1.583, 2.001], [5.99, 7.231, 2.0], [9.984, 2.787, 4.159], [9.984, 8.434, 4.158], [1.996, 2.787, 4.159], [1.997, 8.434, 4.158], [5.99, 2.787, 4.159], [5.99, 8.434, 4.159], [0.0, 4.211, 4.239], [0.0, 9.858, 4.238], [3.993, 4.21, 4.238], [3.994, 9.858, 4.238], [7.987, 4.21, 4.238], [7.987, 9.858, 4.238], [0.012, 5.643, 6.216], [0.002, 11.302, 6.22], [3.996, 5.636, 6.237], [3.995, 11.29, 6.225], [7.963, 5.628, 6.248], [7.983, 11.299, 6.224], [2.0, 7.077, 6.239], [2.004, 1.433, 6.228], [5.988, 7.075, 6.228], [5.986, 1.44, 6.236], [9.976, 7.035, 6.173], [9.983, 1.444, 6.246], [2.001, 8.449, 8.303], [2.01, 2.763, 8.312], [5.989, 8.387, 8.316], [6.002, 2.794, 8.32], [9.976, 8.495, 8.118], [9.952, 2.795, 8.346], [4.006, 9.851, 8.222], [3.994, 4.219, 8.253], [7.962, 9.861, 8.225], [7.983, 4.257, 8.262], [0.007, 9.864, 8.219], [0.006, 4.189, 8.206], [3.999, 0.39, 9.796], [4.014, 6.058, 9.83], [7.991, 0.405, 9.806], [7.756, 5.686, 10.253], [-0.01, 0.395, 9.802], [0.199, 5.962, 9.806], [5.984, 1.578, 10.482], [5.958, 7.292, 10.507], [9.99, 1.583, 10.495], [9.955, 6.964, 10.055], [1.996, 1.57, 10.475], [2.038, 7.279, 10.517], [8.003, 4.473, 12.047], [-1.856, 8.464, 11.663]], "held_atoms": [0, 1, 2, 3, 4, 5, 6, 7, 8, 9, 10, 11, 12, 13, 14, 15, 16, 17, 18, 19, 20, 21, 22, 23], "kicked_atoms": [60], "direction_of_the_kick": [0, 0, 1], "moves_of_over_0.2_Å_by_the_end_of_the_trial_at_4.538_eV": {"Ga 51": [0.04, -0.1, 0.4], "Cl 60": [-0.11, 0.76, 3.41]}}, "run_times": ["r²SCAN relaxation in VASP (62 atoms): 1,305 s on 32 vCPUs (AMD EPYC).", "single point in VASP (r²SCAN), 7 runs (61 to 62 atoms): 131 to 1,111 s each on 32 vCPUs (AMD EPYC, Intel Xeon).", "single points of a free atom or molecule in VASP, in several spin states (r²SCAN) (1 atoms): 31 s on 16 vCPUs (AMD EPYC).", "a leg of a r²SCAN trajectory in VASP, 6 runs (62 atoms): 2,659 to 4,799 s each on 32 vCPUs (AMD EPYC, Intel Xeon).", "single points in VASP (r²SCAN, r²SCAN+rVV10, PBEsol, RPBE), 2 runs (61 to 62 atoms): 479 to 529 s each on 32 vCPUs (Intel Xeon).", "single points of a free atom or molecule in VASP, in several spin states (r²SCAN, r²SCAN+rVV10, PBEsol, RPBE) (1 atoms): 41 s on 16 vCPUs (AMD EPYC).", "r²SCAN single point in VASP, with Bader's charges by critic2 (62 atoms): 227 s on 32 vCPUs (Intel Xeon).", "single points in VASP (r²SCAN, HSE06), 2 runs (61 to 62 atoms): 2,298 to 5,731 s each on 32 vCPUs (AMD EPYC).", "single points of a free atom or molecule in VASP, in several spin states (r²SCAN, HSE06) (1 atoms): 42 s on 16 vCPUs (Intel Xeon)."]}